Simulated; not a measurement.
{"formula": "K2Ho2US6", "space_group": "C2/m", "property": "refractive index and optical absorption", "method": {"name": "r²SCAN+rVV10 by independent particles, moved to HSE06's gap, without excitons, local fields, phonons or spin–orbit coupling", "program": "Our DFT code (and our DFT code for the ground state's spin–orbit coupling)", "known_error": "We have no test on magnets or with 4f electrons held in the core, and in our tests on 54 other crystals with direct gaps over 1.2 eV, it missed the refractive index measured below the gap by 3% on average."}, "notes": ["Spin–orbit coupling, which is left out, splits a partly filled f shell, and may change the gap and this spectrum markedly.", "The onsets share the error of HSE06's gap. We have no test on such magnets, and in our tests on four magnetic dioxides of actinides HSE06 missed the measured gap by 0.3 eV on average.", "The remaining notes are on the crystal's structure and ground state.", "Ho is calculated as trivalent, with its 4f electrons held in the core, so their moment and levels are left out. Its PAW file is pslibrary's, regenerated with an added f projector that was set by agreement with VASP.", "A partly filled 5f shell has several states in r²SCAN, and a calculation can end in one that is up to 0.1 eV per atom above the lowest, with another gap and another ranking of the magnetic orders.", "The ground state's moments on uranium are the spins alone, without the orbital moments that spin–orbit coupling brings. The real moments on uranium, and their order, may be quite different, or they may vanish.", "r²SCAN puts the filled 5f levels of uranium too high and the empty ones too low, so the real gap may be much wider than r²SCAN's.", "With spin–orbit coupling a gap in r²SCAN+rVV10 is usually too narrow, so it needn't be nearer the real one than the gap without.", "r²SCAN+rVV10 can choose the wrong magnetic order, or give one to a crystal that really has none."], "caution": "Some of these results are doubtful; see the notes after them.", "values": {"refractive_index_at_long_wavelengths": 2.06, "electronic_permittivity": 4.25, "refractive_index_at_589_nm": 2.13, "refractive_index_at_589_nm_by_polarisation": {"perpendicular to the ab plane": 2.01, "at 3° from a": 2.19, "at 3° from b": 2.19}, "birefringence_at_long_wavelengths": 0.155, "birefringence_at_589_nm": 0.186, "abbe_number": 19, "onset_of_direct_absorption_at_1_per_μm_eV": 2.86, "onset_above_band_gap_eV": 0.03, "onset_of_direct_absorption_at_10_per_μm_eV": 4.6, "direct_absorption_at_589_nm_per_μm": 0, "efficiency_of_an_ideal_solar_cell_0.5_μm_thick_by_direct_absorption_percent": 3.2}, "structure": {"cell": {"a": 6.894, "b": 11.981, "c": 7.726, "beta": 107.49}, "sites": [["K", "4g", 0, 0.168, 0], ["Ho", "4h", 0, 0.3335, 0.5], ["U", "2c", 0, 0, 0.5], ["S", "4i", 0.2638, 0, 0.3019], ["S", "8j", 0.2315, 0.1672, 0.6983]], "relaxed_in": "r²SCAN+rVV10", "starting_structure": "a calculated one from the Alexandria database"}, "ground_state": {"method": "r²SCAN+rVV10", "program": "Our DFT code, and our DFT code for spin–orbit coupling", "energy_above_hull_meV_per_atom": 19, "magnetic_order_without_4f_moments": "antiferromagnetic", "kind_of_order_is_decided_in_this_method": false}, "notes_on_the_results": {"notes": ["Every transition is moved up by 1.86 eV, which makes the least direct gap 2.83 eV, as in HSE06. That is also its band gap.", "The transition across r²SCAN+rVV10's least direct gap is forbidden or nearly so: its Kane energy 2|p|²/m is under 0.01 eV. No transition at that point up to 3.0 eV higher has a mean Kane energy of 1 eV.", "Some polarisation reaches 1 per μm at 2.83 eV, but from 3.28 to 3.48 eV none does, and only at 3.55 eV do they all. The first polarisation lies at 7° from a and the last at 23° from c, 82° apart. In between, the strongest absorption falls back to 0.03 per μm, at 3.44 eV.", "Up to 10 eV, the mean ε₂, smoothed by 0.1 eV, has peaks of 0.71 at 3.7 eV, 5.6 at 5.7 eV and 7.1 at 9.2 eV.", "The mean indices, the absorption, its onsets and the efficiency are from n and k averaged over the three principal polarisations, whose permittivities are the eigenvalues of the complex tensor. The electronic permittivity is the mean of those eigenvalues in the static limit, and so needn't be the mean index squared.", "Sunlight (AM1.5G) offers 2.9 mA/cm² above the band gap of 2.83 eV, of which a film 500 nm thick on a mirror, with no reflection at its front, absorbs 1.4. With only the radiative loss of a perfect absorber with that gap, a film's efficiency would be 3.2%. That is as uncertain as the absorption near the edge.", "The shift exceeds the gap that it corrects, so the strength of the absorption near the edge is uncertain. Where that absorption is strong, the index is uncertain too, even at long wavelengths. In a magnet one shift for all transitions is crude, and those within an ion's own shell, which colour many such crystals, are missing. Its magnetic order, with its orbitals, has less symmetry than the given structure, and so adds to any difference between polarisations. Domains, or warmth, would average that part out. With uranium, spin–orbit coupling could lower the edge by anything from almost nothing to about 1.2 eV, and no value from this spectrum is corrected for that. If p, d or f levels of uranium form a band edge, spin–orbit coupling mixes them, which can brighten a weak or forbidden transition, though not one that parity forbids, and can shrink the spread between polarisations. The 4f electrons of Ho are held in the core, so every transition from or to them is missing, and the real crystal can absorb light below these onsets. r²SCAN+rVV10 misplaces the f levels of uranium, so the transitions from or to them are unreliable.", "A weaker band lies below the main absorption, and the onset at 1 per μm may be either's.", "The remaining notes are on the crystal's structure and ground state.", "The magnetic order is undecided, since the lowest states are too close to rank with confidence.", "The gap depends on the order: in r²SCAN+rVV10 and on the same k-points, another state, with a net moment of 2.0 μB per formula unit, has a gap that is 0.13 eV narrower.", "In its magnetic order, a distortion strains the crystal by up to 0.3%, which is averaged out in the structure that is given.", "The earlier builds can't add it with PAW files that hold 4f electrons in the core. The runs started from the ground state's moments, but not from its filling of the f orbitals, and may have ended in another. The two runs' gaps are 0.91 eV with the coupling and 1.02 eV without it, and the gap that is given adds that change to the ground state's own. The run with the coupling was started afresh, and also from the state without it. The starts ended within 0.1 meV per atom of each other, and the first is given. The spins' common axis was held where it started, and another may be lower in energy."]}, "run_times": {"this_property": ["Our DFT code, HSE06 single point with band energies, 2 runs (22 atoms, 18 k-points, bands at 8 k-points, spin-polarised): 11 to 19 min each on 32 vCPUs (AMD EPYC).", "Our DFT code, PBEsol+U single point, 2 runs (22 atoms, 6 k-points, spin-polarised): 10 to 66 s each on 4 vCPUs (AMD EPYC).", "Our DFT code, PBEsol+U single point (22 atoms, 6 k-points, spin-polarised): 55 s on 16 vCPUs (AMD EPYC).", "Our DFT code, PBEsol+U search for the lowest filling of the orbitals (22 atoms, 6 k-points, spin-polarised, light settings): 2.1 min on 4 vCPUs (AMD EPYC).", "Our DFT code, r²SCAN+rVV10 single point with independent-particle optics, with its SCF unconverged, 2 runs (22 atoms, 80 k-points, spin-polarised): 13 min (1 k-point for the optics, 78 empty bands) and 16 min (152 empty bands) on 16 vCPUs (Intel Xeon).", "Our DFT code, r²SCAN+rVV10 single point with independent-particle optics, 2 runs (22 atoms, 80 k-points, spin-polarised): 5.2 min (1 k-point for the optics, 78 empty bands) and 28 min (152 empty bands, k·p interpolation between the k-points) on 32 vCPUs.", "Together these used 42 vCPU-hours."]}}